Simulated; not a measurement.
{"formula": "Ba2GeIr3O12", "space_group": "R-3m", "property": "magnetic ground state among collinear orders", "method": {"name": "r²SCAN", "program": "The DFT code, and the DFT code for spin–orbit coupling, in r²SCAN's locally collinear form", "known_error": "On oxides and halides that come out as metals without a U in our tests, it told rightly whether a magnet has a net moment or is an antiferromagnet in 25 of 44, and gave moments to 32 of 38 that have no magnetic order. Its competing phases and elements may have used any of our builds. Put on one zero, their energies agreed within 0.13 meV per atom in nine of ten, but about one magnetic run in fifty ended in another state."}, "notes": ["The moments are spins alone, and a site's is that within a sphere whose radius is about 0.4 of its atom's shortest bond. That holds only a third to three quarters of a 4d or 5d ion's spin.", "A label such as O1 counts that element's sites, in the structure's order.", "The values with spin–orbit coupling rest on a further run, with no atom moved and the spins started along c. All the others leave it out.", "Without a U, r²SCAN can turn an insulating oxide or halide with moments into a metal.", "The magnetic orders were compared without spin–orbit coupling, which is strong on Ir, and can change which is lowest.", "r²SCAN can give a metal moments that are too large, or that the real one lacks, and can choose the wrong order."], "caution": "Some of these results are doubtful; see the notes after them.", "structure": {"cell": {"a": 7.055, "c": 16.926}, "sites": [["Ba", "6c", 0, 0, 0.3554], ["Ge", "3a", 0, 0, 0], ["Ir", "9d", 0.5, 0, 0.5], ["O", "18h", 0.1291, 0.8709, 0.9422], ["O", "18h", 0.1341, 0.8659, 0.2003]], "relaxed_in": "r²SCAN", "starting_structure": "a calculated one from the Alexandria database"}, "values": {"magnetic_order": "antiferromagnetic", "kind_of_order_is_decided_in_this_method": true, "net_moment_μB_per_formula_unit": 0.0, "site_moments_μB": {"Ir": [0.63, -0.63], "O1": [0.21, -0.21], "O2": [0.07, -0.07]}, "with_spin_orbit": {"sizes_of_spin_moments_μB": {"Ir": 0.58, "O": {"from": 0.08, "to": 0.18}}}, "without_it_on_the_same_k_points": {"sizes_of_spin_moments_μB": {"Ir": 0.63, "O": {"from": 0.07, "to": 0.21}}}, "list_of_orders": [{"order": "the ground state's order (spins opposed in none of the Ir–Ir pairs at 3.53 Å, all at 6.01 Å and none at 6.11 Å)", "energy_meV_per_magnetic_atom": -15.6}, {"order": "parallel spins", "energy_meV_per_magnetic_atom": 0}, {"order": "spins opposed in 1/3 of the Ir–Ir pairs at 3.53 Å, 1/3 at 6.01 Å and 2/3 at 6.11 Å", "energy_meV_per_magnetic_atom": 16.6}, {"order": "spins opposed in 2/3 of the Ir–Ir pairs at 3.53 Å, 2/3 at 6.01 Å and 2/3 at 6.11 Å (0.8 μB on Ir)", "energy_meV_per_magnetic_atom": 17.1}]}, "ground_state": {"method": "r²SCAN", "program": "The DFT code, and the DFT code for spin–orbit coupling, in r²SCAN's locally collinear form", "energy_above_hull_meV_per_atom": 74}, "notes_on_the_results": {"notes": ["By their coarse meshes of k-points, the list's energies can be several meV off.", "Spins are parallel out to 3.53 Å, and opposed in all of the Ir–Ir pairs at 6.00 Å and in none at 6.11 Å. The spins form alternating (001) layers, 5.6 Å apart.", "This is the lowest state found from eight collinear starts. The list's distances and energies, per Ir, are from rougher runs with fewer k-points, on the structure relaxed from parallel spins. With the two compared states relaxed and with the full k-points, this state lies 15.6 meV per Ir below parallel spins. The list leaves out further states, from +17.5 up.", "With the coupling, single spins ended up to 39° from their starting order and axis, so its changes include that.", "With spin–orbit coupling, Ir's spin density can point many ways within each atom, and r²SCAN has no unique form for that. The run with it takes the locally collinear form, which follows the spin's direction at each point. The gap and Ir's spin can depend strongly on that choice, and on the code. The projected form, which is the DFT code's default and takes only the spin along one axis, tends to give narrower gaps, and the multicollinear form wider ones. None is known to be the most accurate.", "The integral of the spin density's size, whatever its direction, is 4.66 μB per formula unit with the coupling and 4.94 without it."]}}